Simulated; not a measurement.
{"material": "amorphous SiO₂/largely crystalline HfO₂ with an oxide layer of 75% Eu and 25% La", "family": "dipole layers between amorphous silica and largely crystalline hafnia", "design": {"dopant": "Eu", "codopant": "La", "share": 25}, "added_cations_1e14_per_cm2": {"Eu": 5.44, "La": 1.81}, "method": "Learned potentials made this structure. NEP89 quenched the two films, and PET-MAD relaxed them, and then, with every mass set to 25 u, melted the middle of the stack at 5000 K, held it at 3200 K for 4.5 ps, cooled it to 1400 K in 9 ps and then to 100 K, and relaxed it. r²SCAN in VASP at 420 eV (PAW, Γ point, dipole correction) then relaxed it for up to 12 steps, towards 0.12 eV/Å. Atoms tagged 0 stayed where the potentials put them, and those tagged 2 moved as one body. A threshold shift is the vacuum step of a blank, which is the same stack with a layer of HfO₂, less this stack's. The learned potential is poor for open 4f shells, so it melted Y in place of Eu, and only the DFT relaxation tells the two apart. There Eu is trivalent, with its 4f electrons held in the core, so their levels are left out of the gap. Our DFT code has no PAW file of Eu, Gd or Yb with 4f in the core, so VASP calculated these cells. The undoped ones are our DFT code's.", "check_against_measurements": "This method missed its check: for six elements, differences between mean shifts were 0.32 V off, where 0.25 was allowed and predicting no change gives 0.44. That supports a large change's direction, and not its size. The other quantities are unchecked. No measured shift was compared for Eu.", "limits": "There is no silicon channel, gate metal or fixed charge, and the layer was put at the interface by hand. The potentials have no explicit long-range electrostatics. PET-MAD's energies favour large dipoles more than r²SCAN's do, so it probably exaggerates differences between layers. The slab's free faces can set its gap. The melt's height is fixed by an assumed volume for each oxide, which the added thickness mostly repeats.", "note": "This is one small glass. Its step scatters from glass to glass by 0.6 to 1.2 V, depending on the layer, so only the mean of many is a prediction. A state's shares are of its weight inside VASP's PAW spheres, and another division would give other shares.", "zero_of_the_shifts": "The blank only adds HfO₂ to HfO₂, which should shift nothing, yet its vacuum step lies 0.26 ± 0.05 V from that of the stack with no layer, for an unknown cause. So the zero of these shifts is unsure by about that much, and those from the blank were mostly more negative than the measured ones.", "threshold_shift_of_all_cells_V": {"mean": -0.453, "standard_error": 0.068, "cells": 128, "mean_from_the_stack_with_no_layer": -0.188}, "r2SCAN": {"vacuum_step_hafnia_less_silica_eV": -0.234, "slab_gap_eV": 3.764, "highest_filled_state_shares": {"O": 0.8, "Si": 0.0, "Hf": 0.01, "Eu": 0.19, "La": 0.0}, "lowest_empty_state_shares": {"O": 0.4, "Si": 0.15, "Hf": 0.06, "Eu": 0.21, "La": 0.18}, "threshold_shift_V": -1.623, "largest_force_left_eV_per_angstrom": 0.542, "dopants": {"Eu": {"effective_coordination_number": 4.93, "oxygen_bond_angstrom": 2.271, "share_of_its_oxygens_on_Si": 0.48, "share_of_its_oxygens_on_Hf": 0.52}, "La": {"effective_coordination_number": 3.95, "oxygen_bond_angstrom": 2.346, "share_of_its_oxygens_on_Si": 0.88, "share_of_its_oxygens_on_Hf": 0.12}}, "Si_O_Si_bridges": 40, "oxygens_on_one_Si": 15, "O_O_bonds": 0}, "structure_from_the_learned_potentials": {"cell_angstrom": [10.5, 10.5, 30.0], "elements": "O O Si O Si O O O O O Si Si O O O O O O O Si O O Si O O O O O Si O O O O Si O Si O Si O O Si O O O Si O O O Si O Si Si Si Si Si O O O O O O O O O Si Si Si Si O Si O Si Hf O O O Hf Hf O O O O O O Hf Hf O O O O O O O O O O O O O O O Hf Hf O O Hf Hf O O Hf Hf O O O Hf O O Hf Hf Hf O Hf O O O O O Hf O O Hf Hf O Hf O O O O Hf Hf O O Hf Hf O O O O Eu Eu Eu O O O La O O Eu Eu O O Eu La O", "tags": "00010011011110000011101100110101000001010110010010111111110011111000000011221221212122212111122122222211211112222122112211212112221121111212111211111111111111111111", "positions_angstrom": [[3.497, 2.172, 6.552], [4.709, 10.22, 8.879], [0.591, 2.062, 8.914], [7.393, 2.514, 9.699], [2.102, 1.363, 6.562], [1.678, 7.81, 5.454], [0.725, 2.1, 10.49], [2.252, 6.176, 14.648], [9.574, 1.588, 8.57], [8.647, 0.329, 10.743], [6.057, 3.384, 9.469], [9.29, 5.477, 12.35], [5.501, 3.774, 10.907], [1.025, 2.388, 5.896], [9.637, 4.157, 6.645], [4.038, 8.484, 6.106], [7.383, 0.137, 8.521], [5.687, 0.768, 6.712], [4.618, 8.632, 10.883], [4.402, 4.656, 11.746], [9.565, 6.19, 10.863], [10.448, 8.305, 9.187], [4.043, 10.312, 10.339], [8.808, 3.938, 12.264], [1.365, 6.654, 7.834], [8.922, 6.267, 8.265], [8.127, 8.202, 10.155], [2.307, 7.613, 10.103], [2.509, 8.99, 6.212], [9.464, 9.076, 12.383], [2.26, 10.498, 5.686], [2.5, 10.252, 10.57], [4.19, 7.248, 8.482], [8.236, 1.189, 9.389], [9.948, 6.637, 5.919], [6.011, 10.142, 7.853], [7.526, 5.428, 6.225], [3.879, 7.294, 10.061], [5.747, 3.474, 6.626], [4.37, 9.643, 13.26], [4.978, 2.168, 7.166], [10.458, 0.037, 14.228], [0.182, 5.597, 13.203], [4.911, 2.234, 8.809], [9.001, 5.64, 6.773], [9.887, 7.705, 18.826], [5.216, 6.1, 6.586], [1.629, 1.094, 8.11], [0.599, 6.318, 14.617], [0.963, 3.523, 8.273], [5.427, 8.7, 12.415], [9.283, 7.158, 9.595], [4.233, 0.777, 13.028], [5.261, 1.872, 15.666], [9.714, 9.096, 14.091], [4.399, 6.081, 10.912], [5.068, 4.746, 13.224], [1.308, 3.122, 15.137], [6.573, 4.87, 8.679], [2.074, 9.091, 7.764], [6.822, 9.402, 12.067], [4.732, 0.812, 11.442], [8.086, 6.152, 13.257], [2.755, 1.272, 13.369], [8.262, 9.326, 11.318], [6.244, 4.941, 7.072], [4.938, 7.596, 7.114], [1.471, 7.997, 8.76], [6.199, 8.6, 7.386], [1.042, 6.544, 6.235], [1.518, 5.007, 5.952], [0.704, 3.779, 6.671], [9.9, 9.114, 20.408], [4.63, 10.44, 20.815], [6.353, 6.516, 22.731], [9.853, 3.992, 22.541], [6.464, 3.931, 20.375], [8.103, 5.4, 23.023], [8.099, 9.279, 24.477], [8.062, 2.699, 20.61], [6.353, 3.991, 22.539], [4.599, 4.769, 20.788], [2.853, 6.515, 22.733], [9.988, 10.486, 18.933], [4.602, 5.401, 23.023], [1.101, 0.153, 23.009], [8.106, 6.84, 24.543], [2.531, 9.528, 15.638], [9.852, 1.272, 22.723], [2.801, 10.288, 18.857], [8.108, 10.406, 20.848], [5.919, 2.598, 18.845], [4.655, 7.944, 20.191], [4.6, 9.28, 24.481], [4.603, 6.84, 24.546], [1.074, 5.267, 20.901], [6.35, 9.243, 22.528], [4.601, 4.026, 24.492], [9.853, 6.518, 22.721], [4.601, 1.584, 24.538], [9.853, 9.246, 22.526], [6.354, 7.99, 24.114], [4.684, 7.145, 18.164], [1.986, 4.728, 18.585], [2.853, 9.241, 22.527], [8.256, 6.533, 19.265], [9.81, 3.788, 20.376], [1.149, 10.392, 20.914], [4.488, 3.321, 15.698], [1.102, 5.4, 23.022], [9.853, 7.988, 24.108], [1.103, 4.027, 24.494], [1.102, 1.584, 24.54], [1.469, 1.786, 17.402], [2.853, 7.989, 24.114], [2.852, 1.267, 22.722], [8.15, 7.917, 20.718], [4.544, 0.892, 18.808], [9.853, 2.734, 24.121], [6.352, 2.733, 24.119], [1.02, 2.708, 20.639], [1.143, 1.21, 19.24], [8.101, 4.026, 24.496], [9.862, 5.199, 18.871], [2.851, 3.991, 22.538], [2.711, 7.518, 18.62], [1.143, 7.908, 20.668], [4.601, 0.151, 23.007], [1.098, 6.839, 24.543], [6.352, 1.268, 22.725], [6.017, 4.105, 17.135], [2.723, 3.96, 20.34], [8.102, 1.584, 24.542], [2.88, 8.984, 20.377], [6.647, 7.593, 18.662], [5.451, 7.458, 13.372], [8.097, 5.242, 20.906], [1.101, 9.279, 24.48], [1.036, 6.5, 19.208], [8.102, 0.154, 23.008], [6.316, 10.334, 18.816], [4.586, 5.274, 17.772], [6.404, 9.04, 20.369], [2.852, 2.733, 24.117], [7.109, 4.868, 18.661], [8.33, 8.854, 14.83], [10.467, 5.692, 15.94], [3.273, 2.256, 19.556], [2.9, 4.066, 14.166], [3.522, 8.004, 14.868], [0.55, 3.844, 17.092], [4.569, 0.894, 16.72], [6.98, 5.127, 15.741], [5.108, 7.676, 16.28], [0.804, 0.544, 11.935], [9.857, 2.596, 18.68], [6.773, 2.351, 16.042], [1.64, 0.881, 15.497], [8.102, 1.194, 19.04], [2.967, 4.042, 11.969], [0.295, 7.918, 14.384], [7.022, 7.168, 14.958], [7.129, 3.834, 13.745], [5.322, 1.459, 14.034]]}, "structure_after_r2SCAN": {"cell_angstrom": [10.5, 10.5, 30.0], "elements": "O O Si O Si O O O O O Si Si O O O O O O O Si O O Si O O O O O Si O O O O Si O Si O Si O O Si O O O Si O O O Si O Si Si Si Si Si O O O O O O O O O Si Si Si Si O Si O Si Hf O O O Hf Hf O O O O O O Hf Hf O O O O O O O O O O O O O O O Hf Hf O O Hf Hf O O Hf Hf O O O Hf O O Hf Hf Hf O Hf O O O O O Hf O O Hf Hf O Hf O O O O Hf Hf O O Hf Hf O O O O Eu Eu Eu O O O La O O Eu Eu O O Eu La O", "tags": "00010011011110000011101100110101000001010110010010111111110011111000000011221221212122212111122122222211211112222122112211212112221121111212111211111111111111111111", "positions_angstrom": [[3.497, 2.172, 6.552], [4.709, 10.22, 8.879], [0.591, 2.062, 8.914], [7.4, 2.522, 9.645], [2.102, 1.363, 6.562], [1.678, 7.81, 5.454], [0.715, 2.128, 10.48], [2.186, 5.811, 14.657], [9.574, 1.588, 8.57], [8.637, 0.371, 10.748], [6.069, 3.383, 9.453], [9.327, 5.312, 12.196], [5.554, 3.779, 10.901], [1.025, 2.388, 5.896], [9.637, 4.157, 6.645], [4.038, 8.484, 6.106], [7.383, 0.137, 8.521], [5.687, 0.768, 6.712], [4.681, 8.596, 10.849], [4.383, 4.597, 11.7], [9.595, 6.124, 10.779], [10.448, 8.305, 9.187], [4.084, 10.306, 10.357], [8.793, 3.794, 12.062], [1.365, 6.654, 7.834], [8.922, 6.267, 8.265], [8.17, 8.205, 10.176], [2.321, 7.649, 10.101], [2.509, 8.99, 6.212], [9.624, 9.155, 12.317], [2.26, 10.498, 5.686], [2.563, 10.313, 10.708], [4.19, 7.248, 8.482], [8.236, 1.189, 9.389], [9.948, 6.637, 5.919], [6.011, 10.142, 7.853], [7.526, 5.428, 6.225], [3.882, 7.281, 10.059], [5.747, 3.474, 6.626], [4.516, 9.547, 13.222], [4.978, 2.168, 7.166], [10.79, -0.157, 14.265], [0.245, 5.35, 13.003], [4.911, 2.234, 8.809], [9.001, 5.64, 6.773], [9.884, 7.648, 18.598], [5.216, 6.1, 6.586], [1.629, 1.094, 8.11], [0.577, 6.105, 14.418], [0.963, 3.523, 8.273], [5.563, 8.617, 12.352], [9.297, 7.158, 9.583], [4.497, 0.675, 13.002], [5.401, 1.678, 15.598], [9.959, 8.975, 13.993], [4.318, 6.036, 10.903], [5.006, 4.692, 13.188], [1.167, 2.748, 14.865], [6.573, 4.87, 8.679], [2.074, 9.091, 7.764], [6.929, 9.39, 12.07], [4.909, 0.762, 11.408], [8.161, 5.995, 13.132], [3.077, 1.249, 13.464], [8.369, 9.354, 11.313], [6.244, 4.941, 7.072], [4.938, 7.596, 7.114], [1.471, 7.997, 8.76], [6.199, 8.6, 7.386], [1.042, 6.544, 6.235], [1.518, 5.007, 5.952], [0.704, 3.779, 6.671], [9.904, 9.068, 20.156], [4.642, 10.399, 20.572], [6.375, 6.47, 22.472], [9.875, 3.947, 22.282], [6.478, 3.872, 20.173], [8.125, 5.354, 22.764], [8.12, 9.234, 24.217], [8.086, 2.647, 20.307], [6.375, 3.945, 22.28], [4.619, 4.755, 20.543], [2.874, 6.469, 22.473], [10.056, 10.432, 18.684], [4.624, 5.355, 22.764], [1.123, 0.107, 22.749], [8.128, 6.795, 24.284], [2.572, 9.056, 15.648], [9.874, 1.226, 22.464], [2.799, 10.222, 18.62], [8.125, 10.352, 20.561], [5.841, 2.546, 18.689], [4.677, 7.919, 19.969], [4.622, 9.234, 24.221], [4.624, 6.794, 24.287], [1.104, 5.237, 20.66], [6.372, 9.198, 22.268], [4.623, 3.981, 24.233], [9.875, 6.472, 22.462], [4.622, 1.539, 24.278], [9.875, 9.2, 22.266], [6.375, 7.944, 23.854], [4.701, 7.08, 17.975], [1.98, 4.677, 18.358], [2.874, 9.195, 22.267], [8.267, 6.468, 19.052], [9.813, 3.74, 20.156], [1.177, 10.34, 20.676], [4.576, 3.099, 15.57], [1.123, 5.355, 22.762], [9.875, 7.942, 23.849], [1.125, 3.981, 24.234], [1.124, 1.538, 24.28], [1.709, 1.867, 17.339], [2.874, 7.944, 23.854], [2.873, 1.221, 22.462], [8.166, 7.866, 20.48], [4.527, 0.815, 18.694], [9.874, 2.688, 23.862], [6.374, 2.687, 23.86], [1.028, 2.694, 20.448], [1.157, 1.197, 19.091], [8.123, 3.98, 24.236], [9.862, 5.141, 18.661], [2.872, 3.945, 22.278], [2.735, 7.434, 18.453], [1.133, 7.867, 20.423], [4.622, 0.105, 22.748], [1.119, 6.793, 24.284], [6.374, 1.222, 22.466], [5.985, 4.002, 17.012], [2.746, 3.935, 20.114], [8.124, 1.538, 24.282], [2.869, 8.904, 20.139], [6.664, 7.511, 18.432], [5.627, 7.326, 13.223], [8.112, 5.18, 20.673], [1.123, 9.233, 24.22], [1.032, 6.443, 18.98], [8.124, 0.108, 22.748], [6.281, 10.25, 18.577], [4.567, 5.21, 17.567], [6.439, 8.982, 20.133], [2.874, 2.687, 23.858], [7.107, 4.8, 18.456], [8.592, 8.726, 14.754], [10.228, 5.62, 15.68], [3.296, 2.175, 19.497], [2.872, 3.761, 14.057], [3.532, 7.621, 14.616], [0.503, 3.752, 16.83], [4.511, 0.689, 16.489], [6.95, 4.935, 15.562], [5.152, 7.522, 16.084], [0.962, 0.847, 12.167], [9.948, 2.531, 18.46], [6.852, 2.14, 16.153], [2.081, 0.596, 15.644], [8.101, 1.149, 18.655], [2.99, 3.866, 11.829], [0.472, 7.702, 14.068], [7.19, 7.063, 14.925], [7.12, 3.731, 13.573], [5.656, 1.319, 13.955]]}, "run_times": ["melt and quench of 2 cells with the learned potential PET-MAD, 64 runs (164 atoms): 1,841 to 7,386 s each on 4 vCPUs (AMD EPYC, Intel Xeon).", "r²SCAN relaxation in VASP, 128 runs (164 atoms): 1,684 to 7,032 s each on 16 vCPUs (AMD EPYC, Intel Xeon).", "HSE06 single point in VASP, 4 runs (164 atoms): 1,469 to 5,395 s each on 16 vCPUs (AMD EPYC, Intel Xeon)."]}